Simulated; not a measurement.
{"formula": "CdC4N2H4Cl2", "space_group": "C2/m", "property": "point defect", "of": {"defect": "Cd vacancy"}, "method": {"name": "HSE06 supercell at one k-point, with the atoms held where r²SCAN+rVV10 left them after a search in PBEsol, and corrected for its size", "program": "VASP 6.6.1, with our DFT code for the band gap and the permittivities, and pydefect 0.10.1 for the correction"}, "notes": ["Charges from +2 to −2 were calculated, in a supercell of 78 atoms whose images lie 9.9 Å apart. There, at one mean-value k-point, away from Γ, VASP relaxed 20 defect structures with PBEsol, and then, with r²SCAN+rVV10, the best at each charge that the defect held. A relaxation stops, often at its first step in the second functional, once it is predicted to gain under 4 meV more in the first or 8 meV in the second, and that gain is counted. One that runs out of steps may have up to 50 meV left. The size correction (after Kumagai and Oba) uses a static permittivity of 4.3 to 5.3 by axis.", "Each charge's spin was chosen at a k-point that splits degenerate levels, and in PBEsol unless another came close there, so a higher one may be the true one. Only the nearest neighbours are listed, so longer bonds may be left out.", "The remaining notes are on the crystal's structure and ground state.", "The gap in r²SCAN+rVV10 is typically 20 to 30% too narrow, by our tests."], "caution": "Some of these results are doubtful; see the notes after them.", "values": {"host_band_gap_eV": 3.85, "stable_charges": [2, 1, 0, -2], "further_charges_may_be_stable": true, "transition_levels": [{"charges": "+2/+1", "above_valence_band_eV": 0.73, "below_conduction_band_eV": 3.12}, {"charges": "+1/0", "above_valence_band_eV": 1.37, "below_conduction_band_eV": 2.48}, {"charges": "0/-2", "above_valence_band_eV": 1.42, "below_conduction_band_eV": 2.42}]}, "structure": {"cell": {"a": 11.722, "b": 7.524, "c": 3.725, "beta": 94.37}, "sites": [["Cd", "2a", 0, 0, 0], ["C", "8j", 0.0912, 0.4078, 0.9104], ["N", "4g", 0, 0.3164, 0], ["H", "8j", 0.1647, 0.3332, 0.8348], ["Cl", "4i", 0.1578, 0, 0.537]], "relaxed_in": "r²SCAN+rVV10", "starting_structure": "a measured one from the Crystallography Open Database"}, "ground_state": {"method": "r²SCAN+rVV10", "program": "our DFT code", "energy_above_hull_meV_per_atom": 196, "magnetic_order": "none"}, "notes_on_the_results": {"notes": ["VASP then ran HSE06 on five of the defect's structures and on the perfect cell, with the atoms held. Those are the states that were stable in r²SCAN or might become so, and the hybrid hasn't tested any other charge. The valence-band top is the perfect cell's highest level, moved by r²SCAN's step from its k-point to the true top, and the gap of 3.8 eV is HSE06's by our DFT code.", "As the Fermi level rises through the gap, the defect's charge goes from +2 to +1, then 0, then −2. (+2/+1) lies 0.73 eV above the valence-band top and 3.12 eV below the conduction-band bottom. (+1/0) lies 1.37 eV above the valence-band top and 2.48 eV below the conduction-band bottom. (0/−2) lies 1.42 eV above the valence-band top and 2.42 eV below the conduction-band bottom. It takes more than one electron at once, but there the charge −1 lies 0.01 eV higher, so near that a negative U isn't shown.", "Counting from the valence-band top, the study from r²SCAN+rVV10's energies, in the same gap, has (+2/+1) at 0.37 eV; (+1/0) at 1.05 eV; (0/−1) at 1.31 eV; (−1/−2) at 1.81 eV.", "At a charge of 0, with two unpaired electrons and 87% of the atoms' spin on two Cl and two N, its 2 nearest N (at first 2.38 Å away) move by under 0.05 Å on average, and its 4 nearest Cl (at first 2.62 Å away) move by up to 0.2 Å outwards and 0.5 Å inwards. At a charge of +1, with one unpaired electron and 88% of the atoms' spin on one Cl and one N, one Cl atom nearby moves 1.6 Å towards the site, and then has 1 N at 1.69 Å. At a charge of −2, its 2 nearest N (at first 2.38 Å away) move about 0.05 Å inwards, and its 4 nearest Cl (at first 2.62 Å away) move about 0.2 Å outwards. At a charge of +2, one Cl atom nearby moves 1.5 Å, and then has 1 N at 1.69 Å, while one other Cl atom moves 1.5 Å, and 4 atoms have between them formed 2 Cl–N bonds of 1.69 Å.", "The study in r²SCAN has these doubts, which the hybrid hasn't tested. Two or more of the vacancy's holes can bond the anions around it in many ways, and the search began from few of those. In our tests on cations' vacancies a wider one lowered some states by over 1 eV, and changed the stable charges of 25 of 38, mostly by adding a positive one low in the gap. So at the charges that hold that many holes the energy may be too high, and a stable charge or a level may be missing or wrong.", "HSE06 often makes so wide a gap too narrow, by a few tenths of an eV or, in the widest, by over 2 eV, so levels may lie further from one edge or both than is given, and one just inside the true gap may be missed."], "on_the_method": {"known_error": "This sort of defect wasn't checked systematically, but donors' levels deeper than 0.1 eV were 0.3 eV from measured ones on average, and anion vacancies' 0.5 eV."}}, "run_times": {"this_property": ["Our DFT code, r²SCAN single point, 2 runs (13 atoms): 7 s (54 k-points) and 14 s (240 k-points) on 4 vCPUs (AMD EPYC).", "Our DFT code, r²SCAN single point with band energies (13 atoms, 54 k-points, bands at 118 k-points): 6 s on 16 vCPUs (AMD EPYC).", "Our DFT code, r²SCAN single point with band energies, 2 runs (13 atoms, 54 k-points): 6 s (bands at 35 k-points) and 6 s (bands at 15 k-points) on 4 vCPUs (AMD EPYC).", "Our DFT code, HSE06 single point with band energies (13 atoms, 54 k-points, bands at 4 k-points): 40 s on 16 vCPUs (Intel Xeon).", "Our DFT code, r²SCAN single point with band energies (13 atoms, 135 k-points, bands at 4 k-points): 11 s on 4 vCPUs (AMD EPYC).", "Our DFT code, r²SCAN DFPT Γ-point phonons, permittivity and Born charges with their ground state (13 atoms, 54 k-points, further k-points of its own for the field's response): 19 s on 16 vCPUs (AMD EPYC).", "pydefect, finite-size charge corrections, 23 runs: 2 to 3 s each on 4 vCPUs, summing to 59 s.", "Its runs, timed or not, include those on the perfect crystal, and the semilocal search for the defect's structures."]}}